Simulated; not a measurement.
{"formula": "Na2S·5H2O", "space_group": "Cmcm", "property": "one free layer's structure and bands, and the energy to peel it off the crystal", "method": {"name": "r²SCAN+rVV10, with HSE06 for the gap that is marked so", "program": "dft", "known_error": "In our tests its exfoliation energies lay within the wide scatter of measurements for three crystals and 35% under the one measurement for a fourth, the gaps of 11 monolayers were on average a fifth narrower than tunnelling spectra give on a substrate (which itself narrows them), and the ionisation energies of three dichalcogenides were within 0.15 eV of the usual values on a substrate, so that with the narrow gaps their affinities came out 0.4 to 0.6 eV too large, while wide-gap BN's ionisation energy was 1.5 eV too small. Those tests were all without HSE06."}, "notes": ["The layers touch through hydrogen atoms and may be held by hydrogen bonds, which hold none of the crystals in our tests.", "Here k is in the reciprocal vectors of the layer's cell.", "The layer's values leave out spin–orbit coupling.", "The shortest contact between the crystal's layers is H–H.", "The layer was relaxed with about 14 Å of vacuum between its images, keeping its symmetry, and wasn't tested for distortions or unstable vibrations. Its cell is converged to about 0.3% by its stress, with any steps made between relaxations in fixed cells.", "The space group and the ground state are the bulk crystal's, as are the sizes of the errors in the later notes, though their warnings about the method hold for the layer too.", "The remaining notes are on the crystal's structure and ground state.", "The gap in r²SCAN+rVV10 is typically 20 to 30% too narrow, by our tests."], "caution": "Some of these results are doubtful; see the notes after them.", "structure": {"free_layer": {"layer_group_in_its_standard_setting": "pmma", "cell": {"a": 6.399, "b": 8.609, "gamma": 90.0}, "columns": ["element", "x", "y", "height_Å"], "atoms": [["Na", 0.5, 0.25, -0.866], ["Na", 0.0, 0.0, 0.0], ["Na", 0.0, 0.5, 0.0], ["Na", 0.5, 0.75, 0.866], ["O", 0.2597, 0.0576, -1.669], ["O", 0.2597, 0.4424, -1.669], ["O", 0.7403, 0.0576, -1.669], ["O", 0.7403, 0.4424, -1.669], ["O", 0.0, 0.75, -0.94], ["O", 0.0, 0.25, 0.94], ["O", 0.2597, 0.5576, 1.669], ["O", 0.2597, 0.9424, 1.669], ["O", 0.7403, 0.5576, 1.669], ["O", 0.7403, 0.9424, 1.669], ["H", 0.2058, 0.0713, -2.558], ["H", 0.2058, 0.4287, -2.558], ["H", 0.7942, 0.0713, -2.558], ["H", 0.7942, 0.4287, -2.558], ["H", 0.3373, 0.5444, -1.736], ["H", 0.3373, 0.9556, -1.736], ["H", 0.6627, 0.5444, -1.736], ["H", 0.6627, 0.9556, -1.736], ["H", 0.1254, 0.75, -1.503], ["H", 0.8746, 0.75, -1.503], ["H", 0.1254, 0.25, 1.503], ["H", 0.8746, 0.25, 1.503], ["H", 0.3373, 0.0444, 1.736], ["H", 0.3373, 0.4556, 1.736], ["H", 0.6627, 0.0444, 1.736], ["H", 0.6627, 0.4556, 1.736], ["H", 0.2058, 0.5713, 2.558], ["H", 0.2058, 0.9287, 2.558], ["H", 0.7942, 0.5713, 2.558], ["H", 0.7942, 0.9287, 2.558], ["S", 0.5, 0.75, -1.864], ["S", 0.5, 0.25, 1.864]], "relaxed_in": "r²SCAN+rVV10"}, "bulk_crystal": {"cell": {"a": 6.375, "b": 12.357, "c": 8.562}, "sites": [["Na", "4a", 0, 0, 0], ["Na", "4c", 0, 0.4546, 0.25], ["O", "4c", 0, 0.0919, 0.25], ["O", "16h", 0.2404, 0.3774, 0.074], ["H", "8g", 0.1237, 0.1386, 0.25], ["H", "16h", 0.1725, 0.3512, 0.5218], ["H", "16h", 0.1863, 0.1848, 0.6206], ["S", "4c", 0, 0.6867, 0.25]], "relaxed_in": "r²SCAN+rVV10", "starting_structure": "a measured one from the Crystallography Open Database"}}, "values": {"exfoliation_energy_meV_per_Å2": 56.5, "exfoliation_energy_meV_per_atom": 86, "exfoliation_energy_without_relaxing_the_layer_meV_per_Å2": 77.0, "layer_band_gap_eV": 2.83, "layer_gap_is_direct": null, "layer_least_direct_gap_eV": 2.85, "layer_least_direct_gap_at": "Γ", "layer_band_gap_hse06_eV": 3.21, "layer_ionisation_energy_eV": 4.25, "layer_electron_affinity_eV": 1.43, "layer_magnetic_order": "none", "layer_thickness_between_outermost_nuclei_Å": 5.12, "layer_strain_when_freed_percent": {"least": 0.4, "greatest": 0.6}, "layer_spacing_in_the_crystal_Å": 6.18, "shortest_contact_between_layers_Å": 2.22}, "ground_state": {"method": "r²SCAN+rVV10", "program": "dft", "energy_above_hull_meV_per_atom": 0, "magnetic_order": "none"}, "notes_on_the_results": {"notes": ["The layer changes its shape when it's freed, with atoms moving by up to 0.5 Å.", "The layer's gap comes out indirect, with its valence top at a point near k = (0.4, 0.33) and its conduction bottom at Γ, but by under 0.1 eV, too little for the method to settle.", "In HSE06, by the DFT code, at the same positions and without spin–orbit coupling, the layer's gap is 3.21 eV, direct or nearly so. The crystal's gap in HSE06 is 4.75 eV.", "The lowest empty level lies so near the vacuum's that it may be a diffuse state, which spreads out from the layer's faces. Its depth, and so the gap and the affinity, can depend much on the functional."]}, "run_times": {"this_property": ["r²SCAN+rVV10 single point, 14 runs (36 atoms, 60 k-points): 6 to 11 s each on 16 vCPUs (AMD EPYC), summing to 1.9 min.", "r²SCAN+rVV10 single point, 2 runs (36 atoms, 12 k-points, cell with vacuum): 17 s each on 4 vCPUs (AMD EPYC).", "r²SCAN+rVV10 relaxation in a fixed cell, 7 runs (36 atoms): from 13 s (12 k-points, cell with vacuum, 5 steps) to 20 s (60 k-points, 10 steps) on 16 vCPUs (AMD EPYC), summing to 1.9 min.", "r²SCAN+rVV10 single point with band energies, 2 runs (36 atoms, 12 k-points, cell with vacuum): 14 s (bands at 30 k-points) and 20 s (bands at 40 k-points) on 16 vCPUs (AMD EPYC).", "HSE06 single point with band energies (36 atoms, 9 k-points, bands at 2 k-points, cell with vacuum): 28 s on 32 vCPUs (AMD EPYC).", "HSE06 single point with band energies (36 atoms, 3×3×3 k-mesh, bands at 1 k-point): 22 s on 16 vCPUs (AMD EPYC).", "Together these used 93 vCPU-minutes."]}}